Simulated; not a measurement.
{"formula": "Cr14VS20", "space_group": "C2/m", "property": "relaxed structure and formation energy", "method": {"name": "r²SCAN", "program": "dft", "known_error": "On magnetic metals in our tests, it missed measured formation enthalpies by 0.08 eV per atom and volumes by 2% on average. Its competing phases and elements may have used any of our builds. Put on one zero, their energies agreed within 0.13 meV per atom in nine of ten, but about one magnetic run in fifty ended in another state."}, "notes": ["A learned potential took the relaxation's first steps, and DFT finished it. No distortion of lower symmetry was looked for, except any that an order of spins or orbitals brings, so the crystal may be unstable against one.", "The hull is built from a list of measured and predicted phases of these elements, in the same method. Most of those were relaxed by a learned potential and then loosely by DFT, which in a few left the potential's cell as it was.", "In our tests the cohesive energies of 22 transition metals missed by 0.4 eV per atom on average, and a compound carries its elements' errors in proportion.", "The states at the Fermi level are averaged over about 0.1 eV.", "A label such as Cr1 counts that element's sites, in the structure's order.", "The formation energy is relative to antiferromagnetic bcc Cr, bcc V and orthorhombic S₈.", "Our list of phases has no other structure of this formula, so none was compared.", "The relaxed crystal is itself among the listed phases, one from the Materials Project.", "Without a U, r²SCAN can turn an insulating sulfide or selenide with moments into a metal, as r²SCAN did GaV₄S₈ in our tests, though most such metals had no gap in HSE06 either.", "r²SCAN can give a metal moments that are too large, or that the real one lacks, and can choose the wrong order.", "r²SCAN's large moments on Cr made several metals' volumes over 5% too large in our tests."], "caution": "Some of these results are doubtful; see the notes after them.", "values": {"formation_energy_eV_per_atom": -1.044, "energy_above_hull_meV_per_atom": 3, "cohesive_energy_eV_per_atom": 4.26, "band_gap_eV": 0.0, "states_at_fermi_level_per_eV_per_atom": 0.15, "unenhanced_sommerfeld_coefficient_mJ_per_K2_per_mol_of_atoms": 0.36, "density_g_per_cm3": 4.02, "volume_Å3_per_atom": 16.74, "magnetic_order": "antiferromagnetic", "kind_of_order_is_decided_in_this_method": false, "net_moment_μB_per_formula_unit": 0.0, "dimensions_of_bonding": 3, "is_polar": false, "nearest_neighbours_Å": {"Cr–S": 2.36, "V–S": 2.46}, "neighbours": {"Cr1, Cr2, Cr5 and Cr7": "6 S at 2.36 to 2.47 Å and 1 Cr at 2.93 Å [CrS₆ octahedron, angles 83 to 95°]", "Cr3 and Cr6": "6 S at 2.45 to 2.50 Å and 2 Cr at 2.93 Å [CrS₆ octahedron, angles 86 to 94°]", "Cr4": "6 S at 2.37 to 2.46 Å and 1 V at 2.91 Å [CrS₆ octahedron, angles 83 to 94°]", "V": "6 S (2 at 2.46 and 4 at 2.50 Å) and 2 Cr at 2.91 Å [VS₆ octahedron]", "S1": "3 Cr (2 at 2.36 and 1 at 2.39 Å) and 1 V at 2.46 Å", "S2, S3, S5 and S10": "5 Cr at 2.44 to 2.50 Å", "S4, S6, S8 and S9": "4 Cr at 2.37 to 2.46 Å", "S7": "3 Cr (1 at 2.44 and 2 at 2.46 Å) and 2 V at 2.50 Å"}, "shortest_distances_of_other_pairs_Å": {"V–V": 3.47}, "lowest_mixture_of_other_formulas": [{"formula": "Cr3S4", "space_group": "C2/m", "share_of_atoms": 0.8, "formation_energy_eV_per_atom": -1.019, "structure_is_from": "the Materials Project"}, {"formula": "Cr2VS4", "space_group": "C2/m", "share_of_atoms": 0.2, "formation_energy_eV_per_atom": -1.156, "structure_is_from": "the Materials Project"}], "energy_above_that_mixture_meV_per_atom": 3}, "structure": {"cell": {"a": 12.674, "b": 3.474, "c": 26.637, "beta": 91.76}, "sites": [["Cr", "4i", 0.0018, 0, 0.2558], ["Cr", "4i", 0.1973, 0, 0.5442], ["Cr", "4i", 0.2012, 0, 0.8001], ["Cr", "4i", 0.201, 0, 0.0554], ["Cr", "4i", 0.3964, 0, 0.3441], ["Cr", "4i", 0.4004, 0, 0.6], ["Cr", "4i", 0.4042, 0, 0.8558], ["V", "2a", 0, 0, 0], ["S", "4i", 0.0313, 0, 0.0916], ["S", "4i", 0.0416, 0, 0.5961], ["S", "4i", 0.1576, 0, 0.2039], ["S", "4i", 0.1678, 0, 0.7088], ["S", "4i", 0.2407, 0, 0.396], ["S", "4i", 0.2352, 0, 0.8913], ["S", "4i", 0.3585, 0, 0.0047], ["S", "4i", 0.3669, 0, 0.5088], ["S", "4i", 0.434, 0, 0.6912], ["S", "4i", 0.4399, 0, 0.1961]], "relaxed_in": "r²SCAN", "before_relaxation": {"source": "a calculated one from the Materials Project", "space_group": "C2/m", "cell": {"a": 12.635, "b": 3.465, "c": 27.054, "beta": 92.81}, "sites": [["Cr", "4i", 0.0079, 0, 0.2563], ["Cr", "4i", 0.1921, 0, 0.5439], ["Cr", "4i", 0.2004, 0, 0.8007], ["Cr", "4i", 0.2016, 0, 0.0545], ["Cr", "4i", 0.3919, 0, 0.3439], ["Cr", "4i", 0.4001, 0, 0.5999], ["Cr", "4i", 0.4094, 0, 0.8562], ["V", "2a", 0, 0, 0], ["S", "4i", 0.0332, 0, 0.0891], ["S", "4i", 0.038, 0, 0.5957], ["S", "4i", 0.1613, 0, 0.2039], ["S", "4i", 0.165, 0, 0.7107], ["S", "4i", 0.2378, 0, 0.3958], ["S", "4i", 0.2379, 0, 0.8906], ["S", "4i", 0.3621, 0, 0.0057], ["S", "4i", 0.3649, 0, 0.5106], ["S", "4i", 0.435, 0, 0.6893], ["S", "4i", 0.4375, 0, 0.1959]]}}, "notes_on_the_results": {"notes": ["Through its 6 S, each Cr shares faces with 0 to 2 Cr and 0 to 1 V, edges with 2 to 6 Cr, and corners with 2 to 12 Cr (Cr–S–Cr 128 to 133°) and 0 to 4 V. Through its 6 S, V shares faces with 2 Cr, edges with 2 V, and corners with 12 Cr.", "The magnetic order is undecided, since the lowest states are too close to rank with confidence."]}, "run_times": {"relaxation_and_ground_state": ["The learned potential PET-OMat, first guess at the structure, which DFT may not use (35 atoms): 11 s on 4 vCPUs (AMD EPYC).", "r²SCAN single point, 87 runs (spin-polarised): from 22 s (35 atoms, 90 k-points, light settings) to 6.9 min (35 atoms, 300 k-points) on 16 vCPUs, summing to 1.9 h.", "r²SCAN relaxation, 11 runs (spin-polarised): from 96 s (35 atoms, 96 k-points, 7 steps) to 5.0 min (35 atoms, 96 k-points, 6 steps) on 16 vCPUs (Intel Xeon), summing to 30 min.", "r²SCAN single point with band energies (70 atoms, 108 k-points, bands at 68 k-points, spin-polarised): 4.1 min on 16 vCPUs (Intel Xeon).", "Together these used 40 vCPU-hours."]}}